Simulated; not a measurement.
{"formula": "Ni6S5", "space_group": "Cmc2_1", "property": "band gap", "method": {"name": "HSE06, without phonons or spin–orbit coupling", "program": "dft", "known_error": "In our tests on 44 magnetic insulators of 3d metals, HSE06 missed the measured gap, mostly an edge of absorption, by 0.7 eV on average, and was usually too wide."}, "notes": ["Whether the gap is direct is judged in the zone of the magnetic cell, which is twice as large as the crystal's primitive cell and folds its bands.", "HSE06 can open a false gap in a magnetic chalcogenide, pnictide or intermetallic compound of V, Cr, Fe, Co or Ni that is really a metal, or make a real gap far too wide: in one of our tests three times the measured one.", "The remaining notes are on the crystal's structure and ground state.", "r²SCAN can give a metal moments that are too large, or that the real one lacks, and can choose the wrong order."], "caution": "Some of these results are doubtful; see the notes after them.", "structure": {"cell": {"a": 3.303, "b": 11.587, "c": 16.23}, "sites": [["Ni", "4a", 0, 0.0214, 0], ["Ni", "4a", 0, 0.1785, 0.1022], ["Ni", "4a", 0, 0.1816, 0.5362], ["Ni", "4a", 0, 0.3608, 0.8156], ["Ni", "4a", 0, 0.4323, 0.3856], ["Ni", "4a", 0, 0.4472, 0.2361], ["S", "4a", 0, 0.0909, 0.219], ["S", "4a", 0, 0.1107, 0.4093], ["S", "4a", 0, 0.1593, 0.8104], ["S", "4a", 0, 0.3629, 0.1158], ["S", "4a", 0, 0.3646, 0.5132]], "relaxed_in": "r²SCAN", "starting_structure": "a calculated one from the Alexandria database"}, "values": {"band_gap_eV": 0.6, "gap_type": "direct", "least_direct_gap_eV": 0.6, "sizes_of_the_largest_moments_within_atomic_spheres_μB": {"Ni": 1.28}}, "ground_state": {"method": "r²SCAN", "program": "dft", "energy_above_hull_meV_per_atom": 64, "band_gap_eV": 0.0, "magnetic_order": "antiferromagnetic"}, "notes_on_the_results": {"notes": ["The moments change markedly in HSE06: one on Ni is 1.00 μB, against 0.01 μB in r²SCAN.", "HSE06's run for the gap ends with other moments than the ground state's: the moment on one Ni goes from 0.06 to 1.00 μB.", "The structure was relaxed as a metal's, since r²SCAN leaves it no gap."]}, "run_times": {"this_property": ["HSE06 single point with band energies, 6 runs (44 atoms, 12 k-points, spin-polarised): from 5.7 min to 7.4 min (both of those: bands at 13 k-points) on 32 vCPUs (Intel Xeon), summing to 40 min.", "PBEsol+U single point, 2 runs (44 atoms, 6 k-points, spin-polarised): 31 to 35 s each on 4 vCPUs (Intel Xeon 6975P-C).", "PBEsol+U search for the lowest filling of the orbitals (44 atoms, 6 k-points, spin-polarised, light settings): 8.0 min on 4 vCPUs (Intel Xeon Platinum 8488C).", "Together these used 22 vCPU-hours."]}}